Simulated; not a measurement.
{"formula": "CrSbO4", "space_group": "I4_1md", "property": "band gap", "method": {"name": "HSE06, without phonons or spin–orbit coupling, but for the values that name the coupling", "program": "dft", "known_error": "In our tests on 44 magnetic insulators of 3d metals, HSE06 missed the measured gap, mostly an edge of absorption, by 0.7 eV on average, and was usually too wide."}, "notes": ["Excitations within a partly filled d shell can absorb light far below this gap.", "That is with the moments along c, and is only an estimate, since a magnet's band edges may be other states in the two methods.", "Coordinates of k are in the reciprocal axes of the conventional cell.", "The remaining notes are on the crystal's structure and ground state.", "r²SCAN+U can choose the wrong magnetic order, or give one to a crystal that really has none."], "values": {"band_gap_eV": 2.75, "gap_type": "indirect", "valence_top_at": "zone-boundary point k = (1, 0, 0)", "conduction_bottom_at": "Γ", "least_direct_gap_eV": 3.38, "least_direct_gap_at": "Γ", "band_gap_with_spin_orbit_eV": 2.75, "sizes_of_the_largest_moments_within_atomic_spheres_μB": {"Cr": 2.44}}, "structure": {"cell": {"a": 6.512, "c": 6.127}, "sites": [["Cr", "4a", 0, 0, 0], ["Sb", "4a", 0, 0, 0.4874], ["O", "8b", 0, 0.1917, 0.7415], ["O", "8b", 0, 0.1955, 0.2452]], "relaxed_in": "r²SCAN+U (U = 1 eV on Cr)", "starting_structure": "a calculated one from the Alexandria database"}, "ground_state": {"method": "r²SCAN+U", "program": "dft", "energy_above_hull_meV_per_atom": 0, "band_gap_eV": 1.53, "band_gap_with_spin_orbit_eV": 1.53, "magnetic_order": "antiferromagnetic"}, "notes_on_the_results": {"notes": ["Spin–orbit coupling doesn't change the gap in r²SCAN+U on this structure, and so is taken not to change HSE06's."]}, "run_times": {"this_property": ["HSE06 single point (12 atoms, 4×4×4 k-mesh, spin-polarised): 25 s on 16 vCPUs (Intel Xeon)."]}}